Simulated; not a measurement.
{"formula": "Na2NpF8", "space_group": "I4/mmm", "property": "relaxed structure and formation energy", "method": {"name": "r²SCAN", "program": "dft", "known_error": "On compounds of Pa to Cm in our tests, with or without rVV10, it missed over 50 measured formation enthalpies by 0.07 to 0.08 eV per atom and 147 volumes by 2.2% on average."}, "notes": ["A learned potential took the relaxation's first steps, and DFT finished it. No distortion of lower symmetry was looked for, except any that an order of spins or orbitals brings, so the crystal may be unstable against one.", "The values with spin–orbit coupling rest on a further run, with no atom moved and the spins started along c. All the others leave it out. With Pa to Cm we haven't tested the coupling's effect on the formation energy against measurement, and it can differ much between functionals and between programs.", "The hull is built from a list of measured and predicted phases of these elements, in the same method. Most of those were relaxed by a learned potential and then loosely by DFT, which in a few left the potential's cell as it was.", "In our tests the cohesive energies of Th to Cm missed by up to 1 eV per atom.", "The formation energy is relative to bcc Na, α-Np and F₂ molecules.", "Our list of phases has no other structure of this formula, so none was compared.", "A partly filled 5f shell has several states in r²SCAN, and a calculation can end in one that is up to 0.1 eV per atom above the lowest, with another gap and another ranking of the magnetic orders.", "The moments on neptunium are the spins alone, without the orbital moment, which opposes the spin and is usually as large or larger. The real moments on neptunium, and their order, may be quite different, or they may vanish.", "Neptunium has no stable isotope, so this crystal is radioactive.", "With spin–orbit coupling a gap in r²SCAN is usually too narrow, so it needn't be nearer the real one than the gap without.", "r²SCAN can choose the wrong magnetic order, or give one to a crystal that really has none."], "caution": "Some of these results are doubtful; see the notes after them.", "structure": {"cell": {"a": 5.502, "c": 10.39}, "sites": [["Na", "4d", 0, 0.5, 0.25], ["Np", "2a", 0, 0, 0], ["F", "16m", 0.2209, 0.2209, 0.1183]], "relaxed_in": "r²SCAN", "before_relaxation": {"source": "a guess, made by putting other elements into another crystal's structure, and relaxing or resizing it with learned potentials", "space_group": "I4/mmm", "cell": {"a": 5.477, "c": 10.369}, "sites": [["Na", "4d", 0, 0.5, 0.25], ["Np", "2a", 0, 0, 0], ["F", "16m", 0.2216, 0.2216, 0.1186]]}}, "values": {"formation_energy_eV_per_atom": -3.146, "energy_above_hull_meV_per_atom": 29, "cohesive_energy_eV_per_atom": 4.38, "band_gap_eV": 0.84, "gap_is_direct": true, "least_direct_gap_eV": 0.84, "density_g_per_cm3": 4.59, "volume_Å3_per_atom": 14.3, "magnetic_order": "ferromagnetic", "kind_of_order_is_decided_in_this_method": false, "net_moment_μB_per_formula_unit": 1.0, "formation_energy_with_spin_orbit_eV_per_atom": -3.173, "band_gap_with_spin_orbit_eV": 0.63, "dimensions_of_bonding": 3, "is_polar": false, "nearest_neighbours_Å": {"Np–F": 2.11, "Na–F": 2.39}, "neighbours": {"Na": "8 F at 2.39 Å [NaF₈ cube]", "Np": "8 F at 2.11 Å [NpF₈ cube]", "F": "1 Np at 2.11 Å and 2 Na at 2.39 Å"}, "shortest_distances_of_other_pairs_Å": {"Na–Np": 3.78, "Na–Na": 3.89}, "lowest_mixture_of_other_formulas": [{"formula": "NpF6", "space_group": "Pnma", "share_of_atoms": 0.636, "formation_energy_eV_per_atom": -3.303, "structure_is_from": "the Materials Project"}, {"formula": "NaF", "space_group": "Fm-3m", "share_of_atoms": 0.364, "formation_energy_eV_per_atom": -2.951, "structure_is_from": "the Materials Project"}], "energy_above_that_mixture_meV_per_atom": 29}, "notes_on_the_results": {"notes": ["Another state ties with parallel spins, which are shown by convention.", "The lowest orders that were compared lie within 1 meV per magnetic atom of each other, so in this method the crystal would order only below about 10 K, if at all, unless other pairs of spins couple more strongly.", "Through its 8 F, Na shares edges with 4 Na and 4 Np. Through its 8 F, Np shares edges with 8 Na.", "The relaxed crystal is itself among the listed phases, one built by analogy with a form of Na₂UF₈.", "The magnetic order is undecided, since the lowest states are too close to rank with confidence.", "The band gap is direct, at the zone-boundary point k = (0.5, 0.5, 0). Both edges of the gap belong to the majority spin. The conduction bands are as low at the zone-boundary point k = (0.5, 0, 0.5), to within 0.01 eV. r²SCAN puts the filled 5f levels of neptunium too high and the empty ones too low, so the real gap may be much wider than r²SCAN's, as it was by 1.5 to 2 eV in our tests of three dioxides. Here k is in the reciprocal axes of the conventional cell."]}, "run_times": {"relaxation_and_ground_state": ["The learned potential PET-OMat, first guess at the structure, which DFT may not use (11 atoms): 9 s on 4 vCPUs (AMD EPYC).", "r²SCAN single point, 7 runs: from 23 s (11 atoms, 75 k-points, spin-polarised) to 48 s (11 atoms, 256 k-points, spin-polarised) on 4 vCPUs (Intel Xeon), summing to 3.8 min.", "r²SCAN single point, 7 runs (spin-polarised): from 14 s to 56 s (both of those: 22 atoms, 64 k-points, light settings) on 16 vCPUs (Intel Xeon), summing to 3.1 min.", "r²SCAN relaxation (11 atoms, 147 k-points, spin-polarised, 8 steps): 51 s on 16 vCPUs (Intel Xeon).", "r²SCAN single point with band energies (11 atoms, 256 k-points, bands at 90 k-points, spin-polarised): 14 s on 16 vCPUs (Intel Xeon).", "r²SCAN single point with band energies, 2 runs (11 atoms, spin-polarised): 26 s (75 k-points, bands at 13 k-points) and 36 s (256 k-points, bands at 20 k-points) on 4 vCPUs (Intel Xeon).", "r²SCAN+SOC single point with band energies, 2 runs (11 atoms, 75 k-points): 38 s (bands at 13 k-points) and 55 s (with a search for the band edges over many further k-points) on 16 vCPUs (Intel Xeon).", "Together these used 1.9 vCPU-hours."]}}